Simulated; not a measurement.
{"formula": "BaCuScTe2Se", "space_group": "Cmcm", "property": "Bader charges", "method": {"name": "r²SCAN+rVV10, with Bader's analysis of the density", "program": "our DFT code", "known_error": "In our tests on over 100 crystals, our DFT code's and VASP's mean charges of an element differed by 0.01 e in the median, and by about 0.3 e at most, in perchlorates, where our DFT code's match a calculation with all the electrons."}, "notes": ["A Bader charge is not an oxidation state: in a salt it's usually smaller, and in an alloy it also counts how the atoms share the space.", "Our own script averages the atoms' charges, and gives any maximum of the density on a bond between two like atoms of a non-metal or metalloid to those atoms.", "The values leave out spin–orbit coupling.", "The remaining notes are on the crystal's structure and ground state.", "r²SCAN+rVV10 puts Cu's and Ag's filled d levels too high, so such a compound's gap is typically 0.6 to 1.1 eV too narrow, and can close.", "With spin–orbit coupling a gap in r²SCAN+rVV10 is usually too narrow, so it needn't be nearer the real one than the gap without."], "structure": {"cell": {"a": 4.225, "b": 14.522, "c": 10.556}, "sites": [["Ba", "4c", 0, 0.2656, 0.25], ["Cu", "4c", 0, 0.5277, 0.25], ["Sc", "4a", 0, 0, 0], ["Te", "8f", 0, 0.3652, 0.5535], ["Se", "4c", 0, 0.9393, 0.25]], "relaxed_in": "r²SCAN+rVV10", "starting_structure": "a calculated one from the Open Quantum Materials Database"}, "values": {"mean_charges_e": {"Ba": 1.4, "Cu": 0.26, "Sc": 1.73, "Te": -1.11, "Se": -1.17}, "mean_basin_volumes_Å3": {"Ba": 26.8, "Cu": 14.8, "Sc": 11.6, "Te": 39.4, "Se": 29.9}}, "ground_state": {"method": "r²SCAN+rVV10", "program": "our DFT code", "energy_above_hull_meV_per_atom": 4, "magnetic_order": "none"}, "run_times": {"this_property": ["Our DFT code, r²SCAN+rVV10 single point with Bader charges (12 atoms, 144 k-points): 48 s on 4 vCPUs (AMD EPYC)."]}}